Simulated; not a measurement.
{"formula": "PdAuTe4", "space_group": "C2/m", "property": "electric field gradients and quadrupole couplings", "method": {"name": "r²SCAN+rVV10", "program": "our DFT code", "known_error": "These runs use's own PAW data, which differ from the ground state's."}, "notes": ["The gradients are for atoms at rest. Vzz is the tensor's principal value of largest size. A coupling is the size of eQVzz/h, for the isotope's tabulated quadrupole moment Q (Stone, IAEA, INDC(NDS)-0833, 2021). A site's number counts its element's sites in the structure's order.", "Spin–orbit coupling is left out, which can move the gradients at and beside Au and Te. In our tests it moved some heavy elements' by next to nothing, and Bi's in Bi₂Se₃ by over half."], "caution": "Some of these results are doubtful; see the notes after them.", "values": {"sites": {"Pd": {"Vzz_1e21_V_per_m2": 1.2, "asymmetry": 0.25, "isotope": "105Pd", "quadrupole_coupling_size_MHz": 19.2, "highest_NQR_line_MHz": 5.68}, "Au": {"Vzz_1e21_V_per_m2": -13.4, "asymmetry": 0.15, "Vzz_axis": "towards a neighbouring Te", "isotope": "197Au", "quadrupole_coupling_size_MHz": 178, "highest_NQR_line_MHz": 89.3}, "Te1": {"Vzz_1e21_V_per_m2": -20.6, "asymmetry": 0.41}, "Te2": {"Vzz_1e21_V_per_m2": 5.17, "asymmetry": 0.66}}}, "structure": {"cell": {"a": 12.571, "b": 4.11, "c": 7.154, "beta": 124.5}, "sites": [["Pd", "2a", 0, 0, 0], ["Au", "2d", 0, 0.5, 0.5], ["Te", "4i", 0.1463, 0, 0.4569], ["Te", "4i", 0.3697, 0, 0.0403]], "relaxed_in": "r²SCAN+rVV10", "starting_structure": "a calculated one from the Alexandria database"}, "ground_state": {"method": "r²SCAN+rVV10", "program": "our DFT code", "energy_above_hull_meV_per_atom": 6, "magnetic_order": "none"}, "notes_on_the_results": {"notes": ["By Löwdin's projections in our DFT code, Au's d orbitals hold 9.60 electrons, and dxy + dx²−y² − (dxz + dyz)/2 − dz² is +0.08, with z along the axis of Vzz. These counts move charge from anions to cations, so they compare only between sites with like neighbours, and to about 0.03 electron. A positive imbalance makes Vzz more positive, but uneven p orbitals, which aren't counted, often outweigh it.", "The gradient at Pd is what is left of large parts that cancel. In our repeats of gradients over 0.3 × 10²¹ V/m² that passed our other checks, our DFT code's and VASP's sizes differed by over a quarter at 3 of 36 sites of Pd.", "The gradient at Au is less sure than the known error says. Those of linear gold(I) were 11 to 38% too small, and those of square-planar gold(III) up to 1.9 mm/s off, most of all where the measured one is near zero.", "At Pd, Te1 and Te2, a coarser mesh of k-points may change the gradient by up to a quarter, or by 0.04 × 10²¹ V/m² where it is small."]}, "run_times": {"this_property": ["Our DFT code, r²SCAN+rVV10 single point with electric field gradients (6 atoms, 2,560 k-points): 37 s on 16 vCPUs (Intel Xeon).", "Our DFT code, r²SCAN+rVV10 single point with electric field gradients on a coarser k-mesh as a check (6 atoms, 1,296 k-points): 89 s on 4 vCPUs (Intel Xeon).", "Our DFT code, r²SCAN+rVV10 single point (6 atoms, 576 k-points): 14 s on 16 vCPUs (AMD EPYC).", "Together these used 20 vCPU-minutes."]}}